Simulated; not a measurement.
{"formula": "Sr2YCu2CoO7", "space_group": "Ima2", "property": "spontaneous polarisation and its reversal", "method": {"name": "r²SCAN+U (U = 2.3 eV on Co), by the Berry phase along a path from a relaxed non-polar structure, at 0 K", "program": "The DFT code, with our own scripts for that structure, the path, the branch and the barrier", "known_error": "In our tests on 22 ferroelectric phases, the polarisation at 0 K was typically 28% from the one measured at finite temperature and usually too high, by half or more in all five with barriers under 5 meV per atom. At worst it was 6.6 times the measured one in SrBi₂Ta₂O₉ and 3.5 times in Sn₂P₂S₆, or 1.9 and 2.3 times other published values, which we took up only after seeing those misses. No measurement tests the barrier or the field."}, "notes": ["The polarisation is the change from the reference, a non-polar structure halfway to the reversed crystal, on the one branch that the Berry phase follows over 6 points of a path from there to the crystal, which are interpolated and not relaxed. It is the charge that this route carries, and one that moves other atoms, or turns whole molecules, can give another size or the opposite sign.", "The shifts of the crystal's sites run from the reference to the crystal, and are measured from the mean of the O atoms.", "The reference is the top of the path. Another route could be easier.", "The remaining notes are on the crystal's structure and ground state.", "r²SCAN binds monovalent Cu in oxides too weakly against divalent Cu and the metal, by about 0.1 eV for each Cu atom in our test against measurement. So it makes Cu₂O unstable against CuO and Cu, though the real one is stable.", "r²SCAN+U can choose the wrong magnetic order, or give one to a crystal that really has none."], "caution": "Some of these results are doubtful; see the notes after them.", "structure": {"cell": {"a": 22.829, "b": 5.439, "c": 5.384}, "sites": [["Sr", "8c", 0.1514, 0.0094, 0], ["Y", "4a", 0, 0, 0.0011], ["Cu", "8c", 0.0716, 0.5001, 0.0016], ["Co", "4b", 0.25, 0.5609, 0.9625], ["O", "4b", 0.25, 0.6146, 0.6078], ["O", "8c", 0.062, 0.2466, 0.2484], ["O", "8c", 0.0647, 0.7475, 0.2543], ["O", "8c", 0.1745, 0.0335, 0.516]], "relaxed_in": "r²SCAN+U (U = 2.3 eV on Co)", "starting_structure": "a calculated one from the Materials Project"}, "values": {"spontaneous_polarisation_μC_per_cm2": 20.5, "switching_barrier_upper_bound_meV_per_atom": 40.1, "polar_well_depth_upper_bound_meV_per_atom": null, "ideal_switching_field_upper_bound_MV_per_cm": null, "its_components_along_the_axes_μC_per_cm2": {"c": -20.6}, "quanta_between_branches_μC_per_cm2": {"c": 25.8}, "shifts_along_the_polarisation_Å": {"Sr": 0.11, "Y": 0.11, "Cu": 0.1, "Co": 0.31, "O1": -0.47, "O2": 0.12, "O3": 0.09, "O4": 0.03}, "reference_band_gap_eV": 0.45, "reference_energy_above_the_crystal_meV_per_atom": null, "reference_structure": {"space_group": "Imma", "cell": {"a": 5.322, "b": 23.035, "c": 5.452}, "sites": [["Sr", "8h", 0, 0.1506, 0.0102], ["Y", "4a", 0, 0, 0], ["Cu", "8h", 0, 0.0709, 0.5004], ["Co", "4e", 0, 0.25, 0.5618], ["O", "4e", 0, 0.25, 0.9104], ["O", "8g", 0.25, 0.0619, 0.25], ["O", "8g", 0.25, 0.5638, 0.25], ["O", "8h", 0, 0.1744, 0.4752]]}}, "ground_state": {"method": "r²SCAN+U", "program": "dft", "energy_above_hull_meV_per_atom": 9, "magnetic_order": "antiferromagnetic"}, "notes_on_the_results": {"notes": ["Relaxed with its symmetry held, the reference came out 40.1 meV per atom above the crystal. It is given with its own axes, origin and order of sites.", "The ideal field, which is too unsure to be given as a value, came out as 40.2 MV/cm, from the path's steepest slope of the energy against the polarisation, with the whole crystal turning over at once. Real crystals switch at far lower fields, by moving the walls between domains, if they don't break down first.", "The path has a gap at every point that was calculated.", "Another reference, in space group P4/mmm, lies 97.4 meV per atom above the crystal. It gives no polarisation, since it came out with no gap, or one under 0.15 eV, which in a magnet may be a failing of the calculation.", "With a U this crystal's electrons have several states, which weren't searched again in the reference. That could therefore lie lower, so its energy, the well's depth and the field aren't given as values. Where a reference slides back into the crystal, it is relaxed again from a symmetric filling of the orbitals, which can leave it tens of meV per atom too high.", "The remaining notes are on the crystal's structure and ground state.", "The crystal has moments on Cu, which has no U, and in our tests on such compounds the gap in r²SCAN+U was typically a third of HSE06's."]}, "run_times": {"this_property": ["r²SCAN+U relaxation, 4 runs (26 atoms, spin-polarised): from 56 s (64 k-points, 7 steps) to 1.7 min (147 k-points, 6 steps) on 16 vCPUs (AMD EPYC), summing to 5.4 min.", "r²SCAN+U single point (26 atoms, 147 k-points, spin-polarised): 83 s on 16 vCPUs (AMD EPYC).", "r²SCAN+U single point with band energies, 5 runs (26 atoms, spin-polarised): from 88 s (243 k-points, bands at 25 k-points) to 3.1 min (147 k-points, bands at 154 k-points) on 16 vCPUs (AMD EPYC), summing to 11 min.", "r²SCAN+U single point with Berry-phase polarisation, 6 runs (26 atoms, 5×5×5 k-mesh, spin-polarised): 3.2 to 5.1 min each on 16 vCPUs (AMD EPYC), summing to 26 min.", "Together these used 12 vCPU-hours."]}}